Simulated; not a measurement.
{"formula": "LaMnAsO", "space_group": "P4/nmm", "property": "magnetocrystalline anisotropy and orbital moments", "method": {"name": "r²SCAN with spin–orbit coupling, in the projected form, by second variation", "program": "dft", "known_error": "On insulators with first-row d³ or high-spin d⁵ ions in our tests, it missed the measured anisotropy by up to 0.35 meV per magnetic atom. On eight of those in the DFT code, second variation missed by up to 0.13 meV, which was half of that crystal's measured value, and gave the wrong sign for one with a tiny anisotropy. r²SCAN has no unique form for spins that can tilt. On 60 random magnets with small cells, in the DFT code but with older PAW data and coarser k-meshes, the spin–orbit part in its multicollinear form, which we trust less, differed from the projected form's by a median of 21%, and had the other sign for 6. In the projected form, second variation came within 10% of self-consistent runs for 56 of the 58 of those that had both."}, "notes": ["In the calculated order, spins are opposed in all of the Mn–Mn pairs at 2.91 Å and in none at 4.12 Å. The real crystal's pattern can be another.", "The anisotropy is for 0 K, and includes the dipolar energy. We haven't tested the orbital moments against measurements.", "The remaining notes are on the crystal's structure and ground state.", "r²SCAN can choose the wrong magnetic order, or give one to a crystal that really has none."], "caution": "Some of these results are doubtful; see the notes after them.", "values": {"anisotropy_constant_MJ_per_m3": 0.34, "anisotropy_energy_meV_per_magnetic_atom": 0.16, "easy_axis": "c", "direction_is_clear_of_the_known_error": false, "orbital_moments_μB": {"spins along c": {"Mn": 0.017}, "spins along a": {"Mn": 0.015}}}, "structure": {"origin_choice": 2, "cell": {"a": 4.118, "c": 9.074}, "sites": [["La", "2c", 0.25, 0.25, 0.3675], ["Mn", "2a", 0.75, 0.25, 0], ["As", "2c", 0.25, 0.25, 0.835], ["O", "2b", 0.75, 0.25, 0.5]], "relaxed_in": "r²SCAN", "starting_structure": "a calculated one from the Open Quantum Materials Database"}, "ground_state": {"method": "r²SCAN", "program": "dft", "energy_above_hull_meV_per_atom": 0, "magnetic_order": "antiferromagnetic"}, "notes_on_the_results": {"notes": ["Spin–orbit coupling is added to the collinear state by second variation. In r²SCAN the spin moments within atomic spheres are Mn ±3.91 μB. Without spin–orbit coupling, and on a rough k-mesh, the gap is about 1.0 eV.", "The easy axis comes out as c. Spins at right angles to it, along a, cost 0.164 meV per magnetic atom more, so K = 0.342 MJ/m³, to within about 0.003 from the k-points and their smearing. In our tests on insulators semilocal functionals have missed by as much as this K, so which direction is easiest is in some doubt.", "In meV per magnetic atom, the energy along a less that along c is made of +0.093 from spin–orbit coupling in second variation and +0.071 from the dipolar fields between the atoms (without a sample's shape). Half the change in each element's spin–orbit energy is La +0.003, Mn +0.050, As +0.041, O +0.000. That splits what two elements cause together equally between them, and would add up to the first part if second order were exact.", "Orbital moments are means over a site's atoms, projected on orthogonalised (Löwdin) atomic orbitals, in second variation, and positive where parallel to the atom's spin.", "The dipolar part is summed over the spin density of the run without spin–orbit coupling. It leaves out each atom's field on itself, taking an atom to be all the points that lie nearest to it. With touching spheres as the atoms, it would be +0.073 meV per magnetic atom, in place of +0.071.", "In its projected form, r²SCAN sees the spin density only along the direction that is being tested, so a tilt of the spins away from that direction has no exchange field.", "The finest k-mesh has 512 points, with a smearing of 0.05 eV. The directions are compared by their free energies at that smearing. The PAW data and the cutoff, of 594 eV, are the defaults of the DFT code.", "The remaining notes are on the crystal's structure and ground state.", "Without a U, the gap in r²SCAN of a compound with moments on an open d shell can be several times too narrow."]}, "run_times": {"this_property": ["r²SCAN single point (8 atoms, 64 k-points, spin-polarised): 16 s on 4 vCPUs (Intel Xeon).", "NumPy and SciPy, dipolar sum over the spin density: 5 s on 4 vCPUs (Intel Xeon).", "r²SCAN single point with force-theorem magnetic anisotropy, continued from the converged state, 2 runs (8 atoms, 64 k-points, spin-polarised): 39 s and 96 s (512-point k-mesh for the non-self-consistent bands) on 4 vCPUs (Intel Xeon).", "Together these used 10 vCPU-minutes."]}}